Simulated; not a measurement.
{"formula": "Co3(P2O7)2", "space_group": "P2_1/c", "property": "magnetic ground state among collinear orders", "method": {"name": "r²SCAN+U (U = 2.3 eV on Co)", "program": "dft", "known_error": "On oxides and halides with a U in our tests, it told rightly whether a magnet has a net moment or is an antiferromagnet in 158 of 184, missed measured ordered moments by 0.3 μB on average, and gave an order to 10 of 11 that really have none. Its competing phases and elements may have used any of our builds. Put on one zero, their energies agreed within 0.13 meV per atom in nine of ten, but about one magnetic run in fifty ended in another state."}, "notes": ["The moments are spins alone, and a site's is that within a sphere whose radius is about 0.4 of its atom's shortest bond.", "A label such as Co1 counts that element's sites, in the structure's order.", "In our tests on oxides, the gap in r²SCAN with a U missed measured ones by 0.5 eV on average, and was about as often too wide as too narrow."], "caution": "Some of these results are doubtful; see the notes after them.", "structure": {"cell": {"a": 7.196, "b": 7.783, "c": 9.269, "beta": 109.77}, "sites": [["Co", "2a", 0, 0, 0], ["Co", "4e", 0.1956, 0.1251, 0.5312], ["P", "4e", 0.1137, 0.7121, 0.8019], ["P", "4e", 0.4007, 0.0406, 0.2895], ["O", "4e", 0.0011, 0.2137, 0.8711], ["O", "4e", 0.0345, 0.5796, 0.8884], ["O", "4e", 0.1312, 0.615, 0.3795], ["O", "4e", 0.2664, 0.1069, 0.1318], ["O", "4e", 0.3257, 0.6507, 0.8095], ["O", "4e", 0.3721, 0.152, 0.4137], ["O", "4e", 0.3851, 0.5127, 0.1923]], "relaxed_in": "r²SCAN+U (U = 2.3 eV on Co)", "starting_structure": "a calculated one from the Materials Project"}, "values": {"magnetic_order": "antiferromagnetic", "kind_of_order_is_decided_in_this_method": false, "net_moment_μB_per_formula_unit": 0.0, "site_moments_μB": {"Co1": [3.04, -3.04], "Co2": [2.8, -2.8], "O1": [0.09, -0.09], "O2": [0.07, -0.07], "O3": [0.12, -0.12], "O4": [0.08, -0.08], "O6": [0.11, -0.11], "O7": [0.09, -0.09]}, "list_of_orders": [{"order": "the ground state's order (spins opposed in none of the Co1–Co2 pairs at 3.21 Å, all at 4.74 Å, none of the Co2–Co2 pairs at 5.00 Å and all at 5.03 Å)", "energy_meV_per_magnetic_atom": -10.4}, {"order": "spins opposed in half of the Co1–Co2 pairs at 3.21 Å, half at 4.74 Å, none of the Co2–Co2 pairs at 5.00 Å and none at 5.03 Å", "energy_meV_per_magnetic_atom": -6.3}, {"order": "spins opposed in all of the Co1–Co2 pairs at 3.21 Å, all at 4.74 Å, none of the Co2–Co2 pairs at 5.00 Å and none at 5.03 Å", "energy_meV_per_magnetic_atom": -5.5}, {"order": "parallel spins", "energy_meV_per_magnetic_atom": 0}]}, "ground_state": {"method": "r²SCAN+U", "program": "dft", "energy_above_hull_meV_per_atom": 42}, "notes_on_the_results": {"notes": ["By their coarse meshes of k-points, the list's energies can be several meV off.", "Spins are parallel out to 3.31 Å, and opposed in all of the Co1–Co2 pairs at 4.74 Å and in none of the Co2–Co2 pairs at 5.00 Å. The spins form alternating (001) layers, 4.4 Å apart.", "This is the lowest state found from 19 collinear starts. The list's distances and energies, per Co, are from rougher runs with fewer k-points, on the structure relaxed from parallel spins. With the full k-points, and relaxed only where that promised a gain, this state lies 10.4 meV per Co below parallel spins. Relaxing this order promised next to no gain, so its structure is the one to which the parallel start relaxed. The list leaves out further states, from −2.7 up.", "The electrons with a U may settle in several states, and this is the lowest that a search found in this cell."]}}